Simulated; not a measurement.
{"formula": "Sc5Mg2Ir2Pd", "space_group": "P4/mbm", "property": "Mössbauer parameters", "of": {"nucleus": "193Ir"}, "method": {"name": "r²SCAN", "program": "dft", "known_error": "These runs use's own PAW data, which differ from the ground state's."}, "notes": ["Spin–orbit coupling is left out, which can move the gradients at and beside Ir. In our tests it moved some heavy elements' by next to nothing, and Bi's in Bi₂Se₃ by over half."], "structure": {"cell": {"a": 11.064, "c": 3.382}, "sites": [["Sc", "2c", 0, 0.5, 0.5], ["Sc", "8j", 0.069, 0.1981, 0.5], ["Mg", "4g", 0.1761, 0.6761, 0], ["Ir", "4g", 0.3654, 0.8654, 0], ["Pd", "2a", 0, 0, 0]], "relaxed_in": "r²SCAN", "starting_structure": "a calculated one from the Alexandria database"}, "values": {"sites": {"Ir": {"isomer_shift_mm_per_s": 2.86, "quadrupole_splitting_mm_per_s": -3.24, "Vzz_1e21_V_per_m2": -19.7, "asymmetry": 0.63, "Vzz_axis": "at right angles to c"}}}, "ground_state": {"method": "r²SCAN", "program": "dft", "energy_above_hull_meV_per_atom": 87, "magnetic_order": "none"}, "notes_on_the_results": {"notes": ["The parameters are for atoms at rest. Velocities are for the γ ray of 73 keV. The splitting has the sign of eQVzz, for the ground level's tabulated quadrupole moment Q of +751 mb (Stone, IAEA, INDC(NDS)-0833, 2021).", "At Ir, a coarser mesh of k-points changes the quadrupole splitting by 0.20 mm/s.", "By Löwdin's projections in the DFT code, Ir's d orbitals hold 8.25 electrons, and dxy + dx²−y² − (dxz + dyz)/2 − dz² is −0.06, with z along the axis of Vzz. These counts move charge from anions to cations, so they compare only between sites with like neighbours, and to about 0.03 electron. A positive imbalance makes Vzz more positive, but uneven p orbitals, which aren't counted, often outweigh it.", "The isomer shift is against Ir metal, from the density at the nucleus by a straight line that is fitted to the measured shifts of 7 sites. So few sites make the known error itself unsure, and five of them are complex ions, which we calculated in salts of our own choice."]}, "run_times": {"this_property": ["r²SCAN single point with electric field gradients (20 atoms, 416 k-points): 4.3 min on 4 vCPUs (Intel Xeon).", "r²SCAN single point with electric field gradients on a coarser k-mesh as a check (20 atoms, 256 k-points): 2.4 min on 4 vCPUs (Intel Xeon).", "r²SCAN single point (20 atoms, 256 k-points): 26 s on 16 vCPUs (Intel Xeon).", "Together these used 34 vCPU-minutes."]}}